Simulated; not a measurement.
{"formula": "Ba3ScAs3", "space_group": "P2_1/c", "property": "Bader charges", "method": {"name": "r²SCAN+rVV10, with Bader's analysis of the density", "program": "our DFT code", "known_error": "In our tests on over 100 crystals, our DFT code's and VASP's mean charges of an element differed by 0.01 e in the median, and by about 0.3 e at most, in perchlorates, where our DFT code's match a calculation with all the electrons."}, "notes": ["Sites are numbered by element in the order of the structure's list, and are given only where an element's atoms differ by 0.05 e or more.", "A Bader charge is not an oxidation state: in a salt it's usually smaller, and in an alloy it also counts how the atoms share the space.", "Our own script averages the atoms' charges, and gives any maximum of the density on a bond between two like atoms of a non-metal or metalloid to those atoms.", "The remaining notes are on the crystal's structure and ground state.", "The gap in r²SCAN+rVV10 is typically 20 to 30% too narrow, by our tests."], "structure": {"cell": {"a": 9.289, "b": 8.107, "c": 13.012, "beta": 97}, "sites": [["Ba", "4e", 0.085, 0.1635, 0.1283], ["Ba", "4e", 0.312, 0.7312, 0.7869], ["Ba", "4e", 0.399, 0.2321, 0.9206], ["Sc", "4e", 0.1688, 0.5851, 0.0478], ["As", "4e", 0.08, 0.0628, 0.3701], ["As", "4e", 0.2566, 0.6159, 0.5127], ["As", "4e", 0.3755, 0.0763, 0.6591]], "relaxed_in": "r²SCAN+rVV10", "starting_structure": "a calculated one from the Alexandria database"}, "values": {"mean_charges_e": {"Ba": 1.32, "Sc": 1.58, "As": -1.85}, "charges_of_unlike_sites_e": {"Ba1": 1.32, "Ba2": 1.29, "Ba3": 1.36}, "mean_basin_volumes_Å3": {"Ba": 30.7, "Sc": 12.5, "As": 46.2}}, "ground_state": {"method": "r²SCAN+rVV10", "program": "our DFT code", "energy_above_hull_meV_per_atom": 0, "magnetic_order": "none"}, "run_times": {"this_property": ["Our DFT code, r²SCAN+rVV10 single point with Bader charges (28 atoms, 48 k-points): 52 s on 16 vCPUs (AMD EPYC)."]}}